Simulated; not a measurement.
{"formula": "LaPdSbO6", "space_group": "P312", "property": "point defect", "of": {"defect": "La vacancy"}, "method": {"name": "r²SCAN supercell at one k-point, searched from several starting structures in PBEsol, corrected for its size, and set against HSE06's band edges", "program": "VASP 6.6.1, with our DFT code for the band edges and the permittivity, and pydefect 0.10.1 for the correction"}, "notes": ["Charges from +1 to −3 were calculated, in a supercell of 72 atoms whose images lie 10.5 Å apart. There, at one mean-value k-point, away from Γ, VASP relaxed 29 defect structures with PBEsol, and then, with r²SCAN, the best at each charge that the defect held. A relaxation stops, often at its first step in the second functional, once it is predicted to gain under 4 meV more in the first or 8 meV in the second, and that gain is counted. One that runs out of steps may have up to 50 meV left. The size correction (after Kumagai and Oba) uses a static permittivity of 12.9 to 15.3 by axis.", "At a charge of −1 or above, the vacancy's holes can bond the anions around it in many ways. So further starting structures brought those anions together, or moved one towards the empty site. The most promising new structures, if any, were also relaxed in r²SCAN, and count where it finds them clearly lower. A still lower one isn't ruled out.", "The remaining notes are on the crystal's structure and ground state.", "In our tests on compounds of Rh, Ir, Pd, Pt or Au with oxygen or a halogen, the gap in r²SCAN was typically 30 to 50% narrower than HSE06's, which may itself be too wide."], "caution": "Some of these results are doubtful; see the notes after them.", "values": {"host_band_gap_eV": 3.55, "stable_charges": null, "transition_levels": [{"charges": "+1/0", "above_valence_band_eV": null, "below_conduction_band_eV": null}, {"charges": "0/-1", "above_valence_band_eV": null, "below_conduction_band_eV": null}, {"charges": "-1/-2", "above_valence_band_eV": null, "below_conduction_band_eV": null}, {"charges": "-2/-3", "above_valence_band_eV": null, "below_conduction_band_eV": null}], "formation_energy_with_fermi_level_at_valence_band_top_eV": {"+1": null, "0": null, "-1": null, "-2": null, "-3": 10.45}, "formation_energy_with_fermi_level_in_mid_gap_eV": 5.12, "growth_for_these_energies": {"chemical_potentials_from_elements_at_0_K_eV": {"La": -9.37}, "in_equilibrium_with": ["solid LaSbO₄ from the Materials Project", "solid PdO from the Materials Project", "solid LaSb₃O₉ from the Materials Project"]}, "opposite_growth": {"chemical_potentials_from_elements_at_0_K_eV": {"La": -8.99}, "in_equilibrium_with": ["solid LaSbO₄ from the Materials Project", "solid PdO from the Materials Project", "solid LaPd₂O₄ from the Materials Project"], "adds_to_formation_energy_eV": 0.38}, "unpaired_electrons": {"+1": 4, "0": 3, "-1": 2, "-2": 1, "-3": 0}}, "structure": {"cell": {"a": 5.232, "c": 5.237}, "sites": [["La", "1a", 0, 0, 0], ["Pd", "1d", "1/3", "2/3", 0.5], ["Sb", "1f", "2/3", "1/3", 0.5], ["O", "6l", 0.3673, 0.0014, 0.7107]], "relaxed_in": "r²SCAN", "starting_structure": "a calculated one, made by putting other elements into a structure from the Materials Project or the Crystallography Open Database and relaxing it with the learned potential PET-OMat"}, "ground_state": {"method": "r²SCAN", "program": "our DFT code", "energy_above_hull_meV_per_atom": 0, "magnetic_order": "none"}, "notes_on_the_results": {"notes": ["Aligned by the mean electrostatic potential, HSE06's valence-band top lies 0.92 eV below r²SCAN's, and its conduction-band bottom 0.44 eV above r²SCAN's, whose gap is 2.19 eV with the supercell's settings. These values leave out spin–orbit coupling, which narrows the ground state's gap by 0.05 eV. Unless it is said below, a deep level stays put while those edges move, so its depth changes by that edge's shift.", "At a charge of −3, its 6 nearest O (at first 2.44 Å away) move about 0.05 Å outwards. At a charge of −2, with one unpaired electron, its 6 nearest O (at first 2.44 Å away) move about 0.05 Å outwards. At a charge of −1, with two unpaired electrons, its 6 nearest O (at first 2.44 Å away) move about 0.05 Å outwards. At a charge of 0, with three unpaired electrons and 63% of the atoms' spin on six O and two Pd, its 6 nearest O (at first 2.44 Å away) move about 0.05 Å outwards. At a charge of +1, with four unpaired electrons, its 6 nearest O (at first 2.44 Å away) move about 0.05 Å outwards.", "By these energies the crystal can't form from O₂ at 1000 K and 1 bar (−1.10 eV for O), so the growth that needs the least of that gas is taken, whether or not it is the best.", "The following capture's numbers are only for information, and aren't settled, since the energy of one of its two charges isn't. At a charge of −2 the defect can capture an electron from the conduction-band bottom, which frees 1.95 eV. The atoms then move, by 0.7 amu^½ Å in mass-weighted distance, and give 0.22 eV to phonons, so the emission peaks at 1.73 eV. Of that relaxation, 0.16 eV is the correction for the cell's size, mostly for the ions' polarisation beyond it. The motion and its forces are only those within the cell. They relax too little within the cell for the phonons' energy to be told from noise, but by a classical estimate the band is 0.25 eV wide at half its height at 300 K. As it came, that energy is 62 meV, for a Huang–Rhys factor of 3.6, which is only for information. The two states' parabolas cross 3.4 eV up, which is the classical barrier to capture without light. Any error in HSE06's gap passes into these energies.", "This method gives each carrier all of its band edge's move from r²SCAN to HSE06, or none of it, though a carrier may really take a part. Carriers that several atoms near the defect share are given none, which may leave the calculated state too low at a charge of +1, 0, −1 and −2. So the energy at a charge of +1, 0, −1 or −2 turns on that, and isn't settled. That leaves the list of stable charges and the levels (+1/0), (0/−1), (−1/−2) and (−2/−3) unsettled.", "With the Fermi level at the conduction-band bottom, Pd on La's site and a distant vacancy of Pd together seem to cost less, so there this vacancy may turn into such a pair.", "These numbers aren't settled, and are only for information. The charges that came out stable are +1, 0, −1, −2 and −3. With the Fermi level at the valence-band top, the formation energy came out at 5.09 eV at a charge of +1, 6.18 eV at 0, 7.43 eV at −1 and 8.85 eV at −2. Counted from the valence-band top, the runs put the level (+1/0) at 1.09 eV, the level (0/−1) at 1.25 eV, the level (−1/−2) at 1.42 eV and the level (−2/−3) at 1.60 eV.", "With the Fermi level less than 0.07 eV below the conduction-band bottom its energy is below zero, so it would form until it had pushed the Fermi level back.", "The size correction reaches 2.3 eV, so the energy at a charge of −3 is less sure. Each charge's spin was chosen at a k-point that splits degenerate levels, and in PBEsol unless another came close there, so a higher one may be the true one. In such a compound of Pd, HSE06's gap may be too wide as well as too narrow, and the levels' depths err with it. The edges' error also passes into the formation energies of charged states, and of those with a shallow or localised carrier."], "on_the_method": {"known_error": "This sort of defect wasn't checked systematically, but donors' levels deeper than 0.1 eV were 0.4 eV from measured ones on average, and anion vacancies' 0.6 eV; formation energies were 0.5 eV off for Schottky and Frenkel pairs, nearly all in halides, and a like calculation of neutral oxygen vacancies was 0.8 eV off."}}, "run_times": {"this_property": ["Our DFT code, r²SCAN single point (9 atoms, 81 k-points): 6 s on 4 vCPUs (AMD EPYC).", "Our DFT code, HSE06 single point with band energies (9 atoms, 81 k-points, bands at 7 k-points): 1.8 min on 16 vCPUs (AMD EPYC).", "Our DFT code, r²SCAN single point with band energies (9 atoms, 6×6×6 k-mesh, bands at 4 k-points): 10 s on 4 vCPUs (AMD EPYC).", "Our DFT code, r²SCAN DFPT Γ-point phonons, permittivity and Born charges with their ground state (9 atoms, 5×5×5 k-mesh, further k-points of its own for the field's response): 99 s on 4 vCPUs (Intel Xeon Platinum 8259CL).", "pydefect, finite-size charge corrections, 36 runs: 2 to 3 s each on 4 vCPUs, summing to 84 s.", "Its runs, timed or not, include those on the perfect crystal, and any on an element, but not those behind its hull of competing phases."]}}